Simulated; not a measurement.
{"formula": "CaZnSn", "space_group": "P6_3/mmc", "property": "surface energy and work function", "of": {"face": "(0 0 0 1)", "terminations": ["Ca, with ZnSn at 2.11 Å beneath it as cut", "ZnSn, with Ca at 2.11 Å beneath it as cut"]}, "method": {"name": "r²SCAN on a slab", "program": "dft", "known_error": "In our r²SCAN tests, work functions were 0.2 eV too low on average and up to 0.7 (37 faces of 16 crystals), and five elements' mean surface energies within 21% of measurement; compounds' are untested."}, "notes": ["The surface stress is rough: in our test on one face of a metal, it went from 0.8 to 1.9 N/m with the mesh and the thickness.", "The cut breaks 16.8 Ca–Sn (3.36 Å) and 16.8 Ca–Zn (3.36 Å) bonds per nm², for the two new faces together.", "The slab's two sides differ, so its energy and stress are their means, and any pair of numbers is in the order of the terminations.", "The slab is bare and stoichiometric. A learned potential (PET-OMat) chose its cut and starting positions, from which r²SCAN relaxed it, with its middle held. A reconstruction may have been missed, and no other thickness was tried.", "The values leave out spin–orbit coupling.", "The remaining notes are on the crystal's structure and ground state.", "A real form can lie above another if it is made at high pressure or temperature. DFT can also misrank two forms, as r²SCAN puts rutile above anatase, and hcp Co above bcc."], "caution": "Some of these results are doubtful; see the notes after them.", "values": {"mean_surface_energy_J_per_m2": 1.07, "work_function_eV": [2.82, 4.75], "mean_tensile_surface_stress_averaged_over_directions_N_per_m": -0.5, "outer_atoms_move_out_from_slab_middle_A": [{"Ca": -0.2}, {"Zn": -0.26, "Sn": -0.33}]}, "structure": {"cell": {"a": 4.538, "c": 8.436}, "sites": [["Ca", "2a", 0, 0, 0], ["Zn", "2c", "1/3", "2/3", 0.25], ["Sn", "2d", "1/3", "2/3", 0.75]], "relaxed_in": "r²SCAN", "starting_structure": "a calculated one from the Materials Project", "slab": {"atoms": 12, "thickness_A": 16.9, "surface_cell": {"a": 4.54, "b": 4.54, "gamma": 120.0}}}, "ground_state": {"method": "r²SCAN", "program": "dft", "energy_above_hull_meV_per_atom": 24, "magnetic_order": "none"}, "notes_on_the_results": {"notes": ["Relaxed in a learned potential, the crystal itself gains a little by distorting, which may have lowered this surface energy by up to 0.05 J/m².", "Another cut of this face gives 0.79 J/m².", "The remaining notes are on the crystal's structure and ground state.", "The crystal lies 24 meV per atom above another structure of this formula, a measured one (COD 1527393) in space group P6_3mc."]}, "run_times": {"this_property": ["The learned potential PET-OMat, first guess at the structure, which DFT may not use (6 atoms): 11 s on 4 vCPUs (AMD EPYC).", "The learned potential PET-OMat, screening and relaxations of candidate slabs, 4 runs (at most 112 atoms): from 22 s (1 face) to 3.5 min (13 faces) on 16 vCPUs (Intel Xeon), summing to 5.5 min.", "r²SCAN relaxation in a fixed cell, 4 runs (cell with vacuum): from 21 s (12 atoms, 64 k-points, 5 steps) to 55 s (24 atoms, 40 k-points, 8 steps) on 16 vCPUs (AMD EPYC), summing to 2.8 min.", "r²SCAN single point, 3 runs (cell with vacuum): from 41 s (24 atoms, 84 k-points) to 46 s (42 atoms, 35 k-points) on 16 vCPUs (AMD EPYC), summing to 2.2 min.", "r²SCAN single point, 4 runs: from 15 s (6 atoms, 1,152 k-points) to 51 s (6 atoms, 1,428 k-points) on 4 vCPUs (AMD EPYC), summing to 2.6 min.", "r²SCAN single point with band energies (42 atoms, 35 k-points, bands at 14 k-points, cell with vacuum): 91 s on 16 vCPUs (AMD EPYC).", "r²SCAN relaxation in a fixed cell (24 atoms, 40 k-points, cell with vacuum, 6 steps): 2.1 min on 4 vCPUs (Intel Xeon Platinum 8488C).", "r²SCAN single point, 2 runs: 42 s (12 atoms, 672 k-points) and 2.0 min (24 atoms, 84 k-points, cell with vacuum) on 4 vCPUs (Intel Xeon).", "Together these used 3.7 vCPU-hours.", "These runs were for 5 cuts of its faces together."]}}